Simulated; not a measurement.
{"material": "amorphous SiO₂/largely crystalline HfO₂ with an oxide layer of 75% Al and 25% Ce", "family": "dipole layers between amorphous silica and largely crystalline hafnia", "design": {"dopant": "Al", "codopant": "Ce", "share": 25}, "added_cations_1e14_per_cm2": {"Al": 5.44, "Ce": 1.81}, "method": "Learned potentials made this structure. NEP89 quenched the two films, and PET-MAD relaxed them, and then, with every mass set to 25 u, melted the middle of the stack at 5000 K, held it at 3200 K for 4.5 ps, cooled it to 1400 K in 9 ps and then to 100 K, and relaxed it. r²SCAN at 500 eV (PAW, Γ point, dipole correction) then relaxed it for up to 12 steps, towards 0.12 eV/Å. Atoms tagged 0 stayed where the potentials put them, and those tagged 2 moved as one body. The undoped stacks' and crystalline oxides' values were calculated beforehand in the DFT code, with the same PAW files. A threshold shift is the vacuum step of a blank, which is the same stack with a layer of HfO₂, less this stack's.", "check_against_measurements": "This method missed its check: for six elements, differences between mean shifts were 0.32 V off, where 0.25 was allowed and predicting no change gives 0.44. That supports a large change's direction, and not its size. The other quantities are unchecked. Measured with Al alone, in other stacks: +40 mV for each 10¹⁴/cm² (Suarez-Segovia et al., IEEE Electron Device Letters), and +0.12 V for 0.56 nm of its oxide (Zheng et al., IEEE Transactions on Electron Devices, 2022). No measured shift was compared for Ce.", "limits": "There is no silicon channel, gate metal or fixed charge, and the layer was put at the interface by hand. The potentials have no explicit long-range electrostatics. PET-MAD's energies favour large dipoles more than r²SCAN's do, so it probably exaggerates differences between layers. The slab's free faces can set its gap. The melt's height is fixed by an assumed volume for each oxide, which the added thickness mostly repeats.", "note": "This is one small glass. Its step scatters from glass to glass by 0.6 to 1.2 V, depending on the layer, so only the mean of many is a prediction. A state's shares are as the DFT code divides it among the atoms, and another division would give other shares.", "zero_of_the_shifts": "The blank only adds HfO₂ to HfO₂, which should shift nothing, yet its vacuum step lies 0.26 ± 0.05 V from that of the stack with no layer, for an unknown cause. So the zero of these shifts is unsure by about that much, and those from the blank were mostly more negative than the measured ones. This layer's mean shift is negative from the blank and positive from the stack with no layer, so the calculation doesn't show which way it moves a threshold.", "threshold_shift_of_all_cells_V": {"mean": -0.021, "standard_error": 0.073, "cells": 122, "mean_from_the_stack_with_no_layer": 0.248}, "r2SCAN": {"vacuum_step_hafnia_less_silica_eV": -1.649, "slab_gap_eV": 1.161, "highest_filled_state_shares": {"O": 0.95, "Si": 0.0, "Hf": 0.05, "Al": 0.0, "Ce": 0.0}, "lowest_empty_state_shares": {"O": 0.03, "Si": 0.0, "Hf": 0.0, "Al": 0.0, "Ce": 0.96}, "threshold_shift_V": 0.373, "largest_force_left_eV_per_angstrom": 0.105, "dopants": {"Al": {"effective_coordination_number": 3.91, "oxygen_bond_angstrom": 1.761, "share_of_its_oxygens_on_Si": 0.38, "share_of_its_oxygens_on_Hf": 0.57}, "Ce": {"effective_coordination_number": 4.76, "oxygen_bond_angstrom": 2.232, "share_of_its_oxygens_on_Si": 0.36, "share_of_its_oxygens_on_Hf": 0.55}}, "Si_O_Si_bridges": 41, "oxygens_on_one_Si": 14, "O_O_bonds": 0}, "structure_from_the_learned_potentials": {"cell_angstrom": [10.5, 10.5, 29.0], "elements": "O O O O O O Si O Si Si Si O O O O O Si Si Si O O O O O O Si Si Si O O O Si O O O O Si O O O O Si O O O O Si Si O O Si Si O O Si O O O O O Si Si Si Si O O O Si O O O Si O O Hf O O Hf Hf Hf O O O Hf O O O O Hf O O O Hf O O Hf O O O O Hf O Hf O O Hf O O O O O O Hf Hf Hf O Hf Hf O O O Hf Hf O Hf O O O Hf O Hf O O O O O O O O Hf Hf O O Hf O O Al Ce O O Al O O O O Al Al Ce O O O O Al Al O", "tags": "010001100100101110101101100111011110100001101111011100001100000110101010222211121121122122122121222111221222211122111111122211121211212121222211111111111111111111111", "positions_angstrom": [[2.609, 7.785, 8.335], [6.116, 5.92, 11.642], [5.663, 5.964, 8.552], [4.306, 8.141, 6.387], [8.296, 1.01, 6.224], [7.192, 8.321, 11.797], [9.761, 2.177, 12.247], [8.242, 5.737, 7.547], [5.286, 4.387, 8.486], [10.069, 5.112, 11.766], [10.488, 8.053, 6.501], [6.395, 3.799, 7.477], [3.116, 1.521, 11.617], [2.153, 3.563, 5.767], [5.142, 4.028, 10.078], [9.864, 9.938, 10.718], [8.661, 4.301, 16.713], [8.825, 5.439, 6.061], [1.286, 7.355, 9.115], [3.838, 4.085, 7.824], [4.077, 1.45, 9.283], [3.465, 5.501, 11.748], [0.274, 1.742, 6.057], [6.18, 0.101, 10.579], [4.207, 3.69, 15.811], [6.728, 1.001, 6.554], [0.624, 3.317, 6.301], [3.73, 8.95, 13.334], [7.813, 6.848, 9.792], [9.782, 1.984, 10.609], [6.477, 1.127, 8.182], [5.391, 0.482, 9.208], [10.157, 4.632, 10.224], [4.658, 9.23, 12.061], [8.022, 3.026, 17.655], [6.797, 8.0, 7.571], [0.976, 4.288, 9.314], [1.538, 8.068, 5.983], [9.853, 0.628, 8.252], [2.889, 5.972, 6.312], [6.051, 10.086, 6.13], [2.389, 6.136, 12.759], [1.488, 0.741, 9.697], [4.785, 4.361, 5.407], [2.24, 2.192, 17.731], [2.062, 3.267, 9.96], [2.702, 1.761, 10.102], [10.348, 0.684, 9.787], [9.567, 6.902, 5.763], [10.179, 3.738, 12.613], [6.233, 9.662, 11.926], [7.44, 6.788, 11.353], [9.976, 4.324, 5.731], [4.895, 9.647, 8.452], [7.15, 6.618, 8.364], [6.222, 2.207, 5.57], [2.691, 7.751, 12.863], [1.576, 5.764, 9.178], [7.487, 4.775, 5.298], [0.604, 3.731, 7.856], [3.409, 4.463, 6.29], [5.507, 8.925, 7.133], [6.265, 3.812, 5.856], [4.948, 4.791, 11.524], [1.188, 8.043, 10.551], [0.049, 7.833, 8.153], [4.58, 6.624, 16.697], [2.859, 7.511, 6.752], [8.797, 6.126, 12.038], [9.984, 9.557, 6.152], [8.376, 1.954, 12.955], [9.77, 0.587, 6.645], [8.868, 3.556, 21.688], [1.875, 8.807, 21.695], [7.119, 10.22, 22.173], [3.619, 1.161, 23.702], [5.739, 2.09, 14.592], [3.626, 0.635, 18.081], [1.85, 3.214, 19.49], [5.37, 2.308, 23.276], [10.347, 7.748, 19.14], [5.675, 4.52, 18.136], [3.624, 8.852, 23.653], [9.395, 1.458, 17.034], [7.042, 9.96, 20.055], [1.872, 6.085, 21.885], [7.121, 6.411, 23.697], [0.195, 4.704, 19.99], [7.12, 4.97, 22.172], [1.871, 3.557, 21.691], [7.382, 7.694, 18.844], [5.373, 3.554, 21.689], [3.62, 10.22, 22.177], [3.31, 0.535, 16.056], [8.87, 8.805, 21.691], [1.698, 10.035, 15.793], [0.122, 6.411, 23.7], [5.369, 0.833, 21.888], [7.121, 1.162, 23.698], [2.487, 8.157, 16.012], [0.4, 6.037, 18.331], [1.978, 4.632, 17.934], [8.869, 2.308, 23.273], [3.622, 3.603, 23.647], [5.138, 6.795, 19.356], [1.873, 7.556, 23.277], [1.871, 0.835, 21.887], [0.12, 1.163, 23.7], [3.622, 6.409, 23.698], [3.558, 1.956, 19.786], [0.444, 1.104, 15.818], [3.599, 4.509, 19.976], [0.12, 10.222, 22.176], [3.621, 4.97, 22.171], [8.827, 9.125, 19.422], [4.64, 8.682, 14.601], [5.342, 3.039, 19.637], [3.807, 5.746, 18.223], [5.322, 1.824, 17.88], [2.669, 2.561, 14.026], [8.837, 5.325, 17.998], [5.371, 7.557, 23.273], [1.871, 2.308, 23.275], [0.12, 8.853, 23.651], [5.534, 8.751, 19.472], [3.627, 9.744, 19.902], [7.266, 4.961, 20.108], [8.87, 0.832, 21.885], [1.661, 8.859, 19.539], [5.369, 8.805, 21.688], [6.142, 2.978, 16.397], [10.307, 2.375, 18.89], [5.371, 6.082, 21.883], [1.817, 9.961, 17.884], [7.118, 8.854, 23.648], [0.399, 6.272, 16.403], [7.121, 3.604, 23.649], [4.806, 9.304, 17.634], [0.118, 3.604, 23.646], [0.12, 4.972, 22.173], [8.871, 7.557, 23.276], [8.871, 6.084, 21.886], [0.111, 10.041, 20.127], [8.721, 3.463, 19.621], [2.195, 5.72, 14.324], [0.43, 1.131, 12.783], [2.159, 1.266, 12.985], [1.837, 3.3, 15.957], [0.849, 6.046, 12.191], [5.037, 3.781, 12.727], [4.373, 3.068, 14.12], [7.828, 1.482, 15.74], [7.404, 4.526, 15.766], [7.151, 2.328, 19.995], [10.038, 3.611, 16.221], [7.244, 1.287, 14.065], [4.273, 8.25, 16.24], [0.331, 8.885, 12.266], [2.538, 10.121, 13.608], [2.283, 7.038, 18.827], [6.759, 10.367, 13.235], [9.003, 10.236, 17.836], [1.347, 7.064, 15.214], [6.747, 6.017, 18.826], [0.478, 8.451, 14.414]]}, "structure_after_r2SCAN": {"cell_angstrom": [10.5, 10.5, 29.0], "elements": "O O O O O O Si O Si Si Si O O O O O Si Si Si O O O O O O Si Si Si O O O Si O O O O Si O O O O Si O O O O Si Si O O Si Si O O Si O O O O O Si Si Si Si O O O Si O O O Si O O Hf O O Hf Hf Hf O O O Hf O O O O Hf O O O Hf O O Hf O O O O Hf O Hf O O Hf O O O O O O Hf Hf Hf O Hf Hf O O O Hf Hf O Hf O O O Hf O Hf O O O O O O O O Hf Hf O O Hf O O Al Ce O O Al O O O O Al Al Ce O O O O Al Al O", "tags": "010001100100101110101101100111011110100001101111011100001100000110101010222211121121122122122121222111221222211122111111122211121211212121222211111111111111111111111", "positions_angstrom": [[2.609, 7.785, 8.335], [6.064, 5.907, 11.623], [5.663, 5.964, 8.552], [4.306, 8.141, 6.387], [8.296, 1.01, 6.224], [7.205, 8.268, 11.782], [9.802, 2.068, 12.283], [8.242, 5.737, 7.547], [5.286, 4.387, 8.486], [10.022, 5.021, 11.758], [10.488, 8.053, 6.501], [6.395, 3.799, 7.477], [3.128, 1.461, 11.608], [2.153, 3.563, 5.767], [5.178, 3.982, 10.075], [9.93, 9.868, 10.74], [8.767, 3.809, 16.722], [8.825, 5.439, 6.061], [1.286, 7.333, 9.096], [3.838, 4.085, 7.824], [4.077, 1.447, 9.271], [3.4, 5.466, 11.526], [0.274, 1.742, 6.057], [6.169, 0.065, 10.564], [4.186, 3.479, 16.001], [6.728, 1.001, 6.554], [0.624, 3.317, 6.301], [3.752, 8.789, 13.27], [7.821, 6.813, 9.794], [9.795, 1.891, 10.647], [6.477, 1.127, 8.182], [5.389, 0.48, 9.199], [10.136, 4.547, 10.219], [4.642, 9.078, 11.972], [8.029, 2.567, 17.626], [6.797, 8.0, 7.571], [0.971, 4.257, 9.318], [1.538, 8.068, 5.983], [9.853, 0.628, 8.252], [2.889, 5.972, 6.312], [6.051, 10.086, 6.13], [2.371, 6.032, 12.62], [1.503, 0.694, 9.684], [4.785, 4.361, 5.407], [2.167, 1.556, 18.044], [2.049, 3.229, 9.968], [2.704, 1.729, 10.098], [10.37, 0.63, 9.782], [9.567, 6.902, 5.763], [10.139, 3.653, 12.616], [6.199, 9.573, 11.866], [7.416, 6.727, 11.345], [9.976, 4.324, 5.731], [4.895, 9.647, 8.452], [7.15, 6.618, 8.364], [6.222, 2.207, 5.57], [2.682, 7.64, 12.767], [1.544, 5.746, 9.189], [7.487, 4.775, 5.298], [0.604, 3.731, 7.856], [3.409, 4.463, 6.29], [5.507, 8.925, 7.133], [6.265, 3.812, 5.856], [4.901, 4.774, 11.491], [1.216, 8.007, 10.551], [0.049, 7.833, 8.153], [4.761, 6.251, 16.568], [2.859, 7.511, 6.752], [8.73, 5.998, 12.035], [9.984, 9.557, 6.152], [8.447, 1.75, 13.016], [9.77, 0.587, 6.645], [8.994, 2.969, 21.683], [2.001, 8.22, 21.69], [7.244, 9.633, 22.169], [3.744, 0.574, 23.697], [5.742, 2.082, 14.498], [3.723, 0.163, 18.177], [2.165, 2.82, 19.603], [5.496, 1.721, 23.271], [10.483, 7.13, 19.187], [5.802, 4.077, 18.08], [3.75, 8.265, 23.648], [9.252, 0.842, 17.053], [7.166, 9.372, 20.043], [1.998, 5.498, 21.881], [7.247, 5.824, 23.693], [0.362, 4.038, 19.958], [7.246, 4.383, 22.167], [1.997, 2.97, 21.686], [7.482, 7.101, 18.902], [5.499, 2.967, 21.684], [3.746, 9.633, 22.172], [3.188, 0.346, 16.114], [8.996, 8.218, 21.687], [1.726, 9.57, 15.865], [0.248, 5.824, 23.695], [5.495, 0.246, 21.883], [7.247, 0.575, 23.693], [2.619, 7.739, 15.964], [0.547, 5.48, 18.253], [2.099, 4.058, 17.86], [8.995, 1.721, 23.268], [3.748, 3.016, 23.642], [5.164, 6.277, 19.247], [1.998, 6.969, 23.273], [1.997, 0.248, 21.882], [0.246, 0.576, 23.695], [3.748, 5.822, 23.693], [3.807, 1.448, 19.869], [0.396, 0.567, 15.913], [3.747, 4.035, 19.919], [0.246, 9.634, 22.171], [3.747, 4.383, 22.167], [8.949, 8.528, 19.415], [4.648, 8.475, 14.541], [5.578, 2.548, 19.629], [3.95, 5.187, 17.934], [5.353, 1.413, 17.832], [2.725, 2.372, 14.121], [9.032, 4.748, 18.052], [5.497, 6.97, 23.269], [1.996, 1.72, 23.271], [0.246, 8.266, 23.646], [5.624, 8.21, 19.447], [3.742, 9.205, 19.91], [7.258, 4.326, 20.088], [8.996, 0.245, 21.88], [1.782, 8.247, 19.527], [5.495, 8.218, 21.684], [6.197, 2.628, 16.401], [10.088, 1.609, 18.759], [5.497, 5.495, 21.878], [1.956, 9.383, 17.895], [7.244, 8.266, 23.643], [0.496, 5.917, 16.376], [7.246, 3.017, 23.645], [4.899, 8.887, 17.601], [0.244, 3.017, 23.642], [0.246, 4.385, 22.168], [8.997, 6.97, 23.272], [8.997, 5.497, 21.881], [0.228, 9.44, 20.106], [8.87, 2.89, 19.59], [2.298, 5.528, 14.148], [0.507, 1.046, 12.808], [2.246, 1.135, 13.004], [1.85, 2.496, 16.152], [0.789, 5.995, 12.153], [4.887, 3.886, 12.801], [4.343, 3.111, 14.22], [7.685, 1.07, 15.722], [7.532, 4.135, 15.779], [7.292, 1.723, 19.968], [10.136, 3.119, 16.218], [7.192, 1.147, 14.022], [4.401, 7.873, 16.162], [0.438, 8.836, 12.275], [2.563, 9.953, 13.569], [2.416, 6.472, 18.692], [6.617, 10.278, 13.206], [9.012, 9.543, 17.742], [1.424, 6.705, 15.167], [6.771, 5.487, 18.879], [0.584, 8.187, 14.452]]}, "run_times": ["melt and quench of 2 cells with the learned potential PET-MAD, 64 runs (165 atoms): 2,062 to 5,563 s each on 4 vCPUs (AMD EPYC, Intel Xeon).", "r²SCAN relaxation, 128 runs (165 atoms): 349 to 7,947 s each on 16 vCPUs (AMD EPYC, Intel Xeon).", "HSE06 single point, 4 runs (165 atoms): 695 to 924 s each on 16 vCPUs (AMD EPYC)."]}